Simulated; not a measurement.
{"material": "amorphous Al₆₅La₃₅ oxide", "nominal_atomic_percent": {"Al": 26.0, "La": 14.0, "O": 60.0}, "how_its_cells_were_made": "The learned potential PET-MAD-S 1.6 cooled 6 melts of about 100 atoms (starting temperature 3300 to 3900 K) at 73 to 86 K/ps, with its pressure corrected to DFT's, to 45% of their starting temperature, and then to 300 K in a few ps. VASP, in r²SCAN+rVV10 without spin, then relaxed each glass's atoms and volume at 0 K. Springs kept the hot anions from pairing. So fast a quench leaves more disorder than a real glass has, and the composition may really crystallise or unmix.", "cell": "Number 3 of 6. One cell's values scatter about the glass's.", "atoms_in_the_cell": {"Al": 26, "La": 14, "O": 60}, "structure": {"method": "A learned potential's quench, last relaxed in r²SCAN+rVV10 by our DFT code.", "cubic_cell_side_angstrom": 10.92, "positions_angstrom": {"Al": [[9.7, 8.28, 0.75], [7.92, 0.21, 8.44], [10.69, 3.06, 1.75], [3.77, 10.37, 10.63], [6.45, 0.69, 6.15], [1.35, 0.97, 6.16], [1.75, 8.54, 7.59], [6.35, 3.81, 8.83], [4.95, 10.28, 2.17], [5.1, 5.47, 3.95], [10.18, 8.85, 8.65], [1.58, 5.16, 7.81], [1.3, 0.45, 9.11], [10.51, 10.49, 2.19], [3.92, 7.65, 1.86], [9.66, 0.74, 10.82], [7.81, 0.53, 3.71], [7.45, 4.04, 1.77], [0.92, 7.58, 2.94], [5.48, 5.47, 0.19], [2.24, 1.17, 3.26], [6.42, 1.52, 10.77], [4.95, 9.52, 7.72], [7.66, 7.55, 7.15], [9.66, 5.7, 2.46], [9.98, 2.54, 4.62]], "La": [[9.9, 2.75, 7.9], [10.26, 6.23, 5.71], [5.11, 2.35, 2.97], [10.04, 9.86, 5.57], [8.78, 5.8, 9.66], [7.39, 8.23, 3.56], [3.18, 9.37, 4.76], [4.5, 6.2, 7.34], [3.97, 2.55, 6.72], [7.28, 4.16, 5.5], [2.13, 4.49, 3.73], [2.91, 3.01, 10.7], [1.25, 6.32, 10.7], [6.42, 8.57, 10.25]], "O": [[3.88, 6.28, 3.07], [10.59, 1.36, 5.8], [3.79, 0.25, 3.2], [3.73, 9.37, 1.14], [2.58, 0.66, 10.31], [6.48, 10.23, 8.53], [0.28, 5.94, 3.3], [5.69, 4.03, 7.22], [8.4, 8.02, 8.72], [5.97, 7.97, 7.54], [4.85, 10.91, 6.59], [9.65, 3.87, 5.73], [2.93, 4.24, 8.48], [5.83, 2.05, 5.22], [2.09, 6.82, 8.35], [1.32, 8.05, 4.54], [7.18, 5.33, 0.65], [6.39, 4.45, 3.17], [9.15, 10.41, 3.32], [7.64, 1.48, 7.27], [5.07, 8.66, 3.03], [5.52, 2.45, 9.57], [10.92, 8.08, 7.18], [6.42, 0.17, 2.74], [8.2, 5.86, 7.13], [5.9, 6.34, 5.22], [8.51, 8.13, 5.72], [1.09, 9.65, 8.84], [10.01, 10.07, 0.46], [1.52, 5.05, 6.07], [9.44, 10.37, 8.04], [8.01, 0.85, 10.15], [4.4, 4.26, 0.8], [0.0, 4.88, 8.6], [9.21, 4.05, 1.99], [10.18, 1.42, 1.43], [5.85, 5.48, 9.36], [7.44, 10.55, 5.2], [8.1, 3.69, 9.03], [1.47, 10.16, 6.22], [9.96, 6.42, 0.92], [1.03, 10.87, 3.13], [0.29, 2.92, 3.44], [2.41, 1.71, 4.99], [0.89, 4.02, 0.76], [10.52, 7.85, 10.08], [10.57, 8.59, 2.31], [3.47, 8.53, 6.92], [2.1, 7.38, 1.65], [7.94, 8.33, 1.05], [2.79, 2.51, 2.29], [10.79, 1.36, 9.64], [8.59, 6.23, 3.72], [8.37, 2.16, 4.03], [4.21, 9.36, 9.32], [4.88, 7.07, 0.49], [1.75, 1.54, 7.75], [5.25, 0.27, 0.43], [6.84, 2.51, 1.23], [4.2, 4.14, 4.74]]}}, "density": {"method": "The volume that VASP's r²SCAN+rVV10 gave after the learned potential's quench.", "known_error": "It was 4% from the measured density (root mean square) in 45 oxide glasses and dense films.", "g_per_cm3": 4.6}, "thermal_conductivity": {"method": "Calculated by the harmonic theory of Allen and Feldman, in r²SCAN+rVV10 without spin, by our plane-wave PAW DFT code. That relaxed the cell's atoms again at its volume, to 0.003 eV/Å, and found its force constants by perturbation theory, at 500 eV and Γ. They were interpolated to 4×4×4 wavevectors, with the long-ranged forces of the Born charges. A mode's diffusivity sums its couplings to the others by the heat flux, and we gave that sum's delta function a Gaussian's standard deviation of 1.2 meV, which is four spacings of the lower half of the modes. The modes have Bose–Einstein statistics, and the structure is frozen at every temperature. Anharmonicity, the long free paths of sound waves, any electrons' heat and a film's interfaces are left out.", "known_error": "It usually reads low, and it failed its check on films. For about 55 bulk oxide glasses at room temperature, it gave a median 0.8 of the measured value, and 0.65 to 1.1 for eight in ten. About a quarter of those were measured as diffusivities, which we multiplied by our own heat capacities. For 19 oxide and nitride films the median was 0.8 too, but that range was 0.5 to 1.6, and it predicted the changes between one laboratory's films no better than assuming none. In–Zn and In–Ga–Zn oxides read 0.45 to 0.75, and no oxide of Hf or Zr could be checked. Other temperatures are nearly unchecked, and the cold values can be much lower still, as Si₃N₄'s was at 100 K.", "at_300_k_w_per_m_k": 0.933, "along_x_y_and_z_at_300_k_w_per_m_k": [0.961, 0.907, 0.93], "by_temperature_w_per_m_k": {"100 K": 0.426, "150 K": 0.62, "200 K": 0.76, "250 K": 0.861, "300 K": 0.933, "400 K": 1.02, "500 K": 1.08, "600 K": 1.11}}, "dielectric_response": {"method": "Perturbation theory in r²SCAN+rVV10 by our DFT code, on a shifted 2×2×2 mesh, with the ions' part from the harmonic modes at Γ. One soft mode can dominate that part in a cell.", "known_error": "These weren't themselves checked against measurements. In 356 oxide cells both constants were a median 2% above those of a method in VASP, whose static constant erred by about 25% against measured oxides. That one was 1.6 to 1.8 times too high for five of nine films with much La or Zr, and only 0.4 to 0.6 of the four highest measured constants, those of Nb₂O₅, SrTa₂O₆, LaLuO₃ and a bismuth borate.", "electronic_dielectric_constant": 3.41, "static_dielectric_constant": 17.6, "mean_born_charges_e": {"Al": 2.71, "La": 3.98, "O": -2.1}}, "run_times": ["r²SCAN+rVV10 relaxation, perturbation theory with a field and Allen–Feldman sums in our DFT code (100 atoms): 461 s on 16 vCPUs (AMD EPYC)."]}